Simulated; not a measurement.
{"what": "The least recoil energy that knocks TiF off a surface, as in sputtering and in the ion step of plasma atomic layer etching", "surface": "TiN(111), with a full layer of F in the places of the next N", "kick": "It's given to the group TiF, led by its Ti, with ligands that it shared with its neighbours, along the outward normal. All its atoms get the same velocity, whereas a real collision usually hits one. Of a recoil of the Ti alone, only 72% would be the motion of the group as a whole, so its threshold could be quite different.", "series": "Other records change the material, its ending, the modifier, its coverage, the kicked atoms or the angle.", "method": "Born–Oppenheimer molecular dynamics in plane-wave PAW DFT, with r²SCAN in VASP, a cutoff of 400 eV and no dipole correction. It has a shifted 2×2 mesh, Gaussian smearing of 0.2 eV, whose free energy it follows, and the PAW files F, N, O and Ti_pv.", "search": "The kicked atoms are given one common velocity, and the rest start still, at 0 K. Velocity Verlet moves them on VASP's forces, with no thermostat and a time step that keeps each move under about 0.1 Å. As bonds stretch, the electrons are solved again from spin-polarised starts, and a lower state is taken. A trial near the threshold then goes back to about where that state became the lower. The energy that it still gains is added to the outward motion of the kicked atoms and their ligands. A trial ends once the leading atom has turned back, or has come clear, with whatever it carries, by 2.5 Å more than the covalent radii's sum and at least 4 Å, or by 0.8 Å less once it's over the whole slab and pulled by under 0.2 eV/Å. One that does neither in 1.6 ps or 700 steps, or that nears the slab's next image, counts as not leaving. One that is clear counts as leaving if it has energy to spare. That is its kinetic energy along the normal, less the binding that remains and the numerical drift of the total energy, of which a hot molecule, or one with atoms that weren't kicked, is charged only its rise's share. The binding comes from the slab and the fragment calculated apart, each neutral and as it stands. Kicks are tried until one that takes it off and one that doesn't lie within 6%. That assumes that a stronger kick never does less, which can fail where the atom runs into others or can take them with it.", "limits": "This is one site and one direction, and counts only the first flight. What leaves is taken to be neutral, and the electrons stay in their lowest state that was found. Their total spin is free to change, which a real flight may be too quick for, and would then cost more. There are no vibrations, which would spread the threshold, and no spin–orbit coupling, which would lower it for a heavy open-shell atom. It isn't the ion energy at which sputtering begins, since an ion passes on only part of its energy, and that has to be turned outwards.", "check_against_measurements": "Three thresholds in r²SCAN were checked against electron-beam damage. A threshold's largest part is the energy to free an atom, which was checked by 24 elements' cohesive energies, without zero-point or spin–orbit terms. In r²SCAN those are a mean of 0.36 eV (6%) off, and the differences between elements 0.51 eV (25%), of which 94% have the right sign. The three thresholds meet the marks that were set beforehand, and those differences miss theirs, of 20%. Neither check has a surface of this sort, so it's unchecked.", "slab": "Ti₄₈F₁₂N₃₆O₁₂, over 93 Å². The slab was cut from the bulk crystal, with 7 atomic layers, of which 4 are Ti. The lowest 3 are held at the bulk's places. A held layer of O covers its back. The full, ordered layer is an idealised ending. Its lattice is r²SCAN+rVV10's, from our DFT code. Its free atoms were relaxed in r²SCAN in VASP, to a largest force of 0.03 eV/Å.", "threshold_in_r²SCAN": {"no_threshold": "The search was stopped unfinished, for want of computing time. A kick of 8.699 eV took the Ti off, as TiF. The threshold may be much lower."}, "the_kicked_atoms": {"about": "In r²SCAN, before the kick. Bonds are judged by distance, up to 1.25 times the covalent radii's sum, but none is counted between a compound's cations, and only one for an H on a non-metal. Bader's charges scatter by about 0.1 e between like atoms.", "kicked_mass_Da": 66.9, "depth_of_the_Ti_under_the_highest_atom_Å": 1.3, "bonds_to_the_rest_Å": {"Ti–N": [2.03, 2.04, 2.07], "Ti–F": [2.13, 2.13], "F–Ti": [2.14, 2.14]}, "bonds_within_the_group_Å": {"Ti–F": [2.13]}, "in_the_way": "Going straight, a kicked Ti would pass 1.70 Å from F 84. They're 2.13 Å apart at rest, and their covalent radii sum to 2.17. So it probably has to squeeze past, and the threshold may not be a measure of its bonds alone.", "Bader_charges_e": {"the_kicked_Ti": 1.74, "the_whole_group": 0.96, "mean_of_the_atoms_that_hold_it": {"F": -0.78, "N": -1.83, "Ti": 1.74}}}, "frozen_removal_energy": {"about": "The energy to take the kicked atoms far away with every atom frozen, theirs and the slab's, as single points on the r²SCAN structure. The slab and the free atoms are each neutral, and each the lowest that a few starting spins led to. The other methods start from r²SCAN's electronic states, and only rVV10 has long-range dispersion. Nothing relaxes, so it's more than a desorption energy.", "eV": {"r²SCAN": 7.41, "r²SCAN+rVV10": 7.85, "PBEsol": 8.6, "RPBE": 6.23}, "the_methods": "agree that it costs energy", "spread_eV": 2.37, "spread_%_of_r²SCAN's": 32.0, "moments_in_r²SCAN_μB": {"free TiF": 3, "the slab that is left": 0.76}, "note": "The slab that is left has 0.0 μB in PBEsol and 0.0 μB in RPBE."}, "trials_in_r²SCAN": [{"kick_eV": 8.699, "outcome": "TiF leaves", "after_fs": 192, "steps_calculated": 83, "highest_rise_of_the_group's_centre_Å": 4.68, "kinetic_energy_along_the_normal_eV": 0.46, "binding_that_remains_eV": 0.21, "spare_eV": 0.21, "gained_by_changes_of_spin_state_eV": 0.03, "drift_of_the_total_energy_%_of_the_kick": 0.7}, {"kick_eV": 9.177, "outcome": "TiF leaves", "after_fs": 166, "steps_calculated": 83, "highest_rise_of_the_group's_centre_Å": 4.71, "kinetic_energy_along_the_normal_eV": 0.97, "binding_that_remains_eV": 0.24, "spare_eV": 0.68, "gained_by_changes_of_spin_state_eV": 0.01, "drift_of_the_total_energy_%_of_the_kick": 1.0}, {"kick_eV": 10.67, "outcome": "TiF leaves", "after_fs": 141, "steps_calculated": 67, "highest_rise_of_the_group's_centre_Å": 4.97, "kinetic_energy_along_the_normal_eV": 2.34, "binding_that_remains_eV": 0.19, "spare_eV": 2.13, "drift_of_the_total_energy_%_of_the_kick": 0.3}], "the_slowest_flight_that_left": {"about": "In r²SCAN, after the kick of 8.699 eV. The rise, the kinetic energy and the pull are along the normal, for the centre of mass of the kicked atoms with any ligands that hung on them, less any that have broken away. Their moment is that within the PAW spheres, which hold only part of it.", "columns": ["fs", "rise_Å", "kinetic_energy_eV", "the_cell's_potential_energy_eV", "pull_back_eV_per_Å", "moment_μB"], "rows": [[10.5, 0.5, 6.84, 1.76, 5.94, 1.13], [23.73, 1.02, 4.23, 3.3, 3.14, 1.45], [38.42, 1.51, 3.57, 4.26, 0.12, 1.37], [55.67, 2.06, 3.47, 4.31, 0.58, 1.23], [70.48, 2.51, 3.01, 4.78, 1.43, 1.59], [89.15, 3.02, 2.2, 4.77, 1.66, 1.59], [110.77, 3.51, 1.4, 6.16, 1.54, 1.75], [141.03, 4.03, 0.76, 6.76, 0.76, 1.82], [177.52, 4.52, 0.5, 7.15, 0.36, 1.9]], "hardest_pull_eV_per_Å": 5.94, "at_a_rise_of_Å": 0.59, "as_TiF_comes_clear": {"angle_from_the_normal_deg": 4, "kinetic_energy_of_its_sideways_motion_eV": 0.0, "kinetic_energy_of_its_rotation_and_vibration_eV": 0.28, "kinetic_energy_of_the_slab_eV": 1.41, "largest_move_of_an_atom_of_the_slab_Å": 0.31}}, "tests_of_the_method": {"The frozen removal energy in r²SCAN on a shifted 3×3 mesh": {"eV": 7.48, "difference_eV": 0.07, "difference_%": 1.0}}, "structure": {"about": "In Å, with atoms counted from 0.", "cell": [[10.347, 0.0, 0.0], [-5.174, 8.961, 0.0], [0.0, 0.0, 23.4]], "symbols": ["Ti", "Ti", "Ti", "Ti", "Ti", "Ti", "Ti", "Ti", "Ti", "Ti", "Ti", "Ti", "N", "N", "N", "N", "N", "N", "N", "N", "N", "N", "N", "N", "Ti", "Ti", "Ti", "Ti", "Ti", "Ti", "Ti", "Ti", "Ti", "Ti", "Ti", "Ti", "N", "N", "N", "N", "N", "N", "N", "N", "N", "N", "N", "N", "Ti", "Ti", "Ti", "Ti", "Ti", "Ti", "Ti", "Ti", "Ti", "Ti", "Ti", "Ti", "N", "N", "N", "N", "N", "N", "N", "N", "N", "N", "N", "N", "Ti", "Ti", "Ti", "Ti", "Ti", "Ti", "Ti", "Ti", "Ti", "Ti", "Ti", "Ti", "F", "F", "F", "F", "F", "F", "F", "F", "F", "F", "F", "F", "O", "O", "O", "O", "O", "O", "O", "O", "O", "O", "O", "O"], "positions": [[-1.725, 2.987, 2.95], [-1.725, 5.974, 2.95], [-4.312, 7.468, 2.95], [0.862, 1.494, 2.95], [0.862, 4.481, 2.95], [3.449, 0.0, 2.95], [3.449, 2.987, 2.95], [3.449, 5.974, 2.95], [0.862, 7.468, 2.95], [6.036, 1.494, 2.95], [6.036, 4.481, 2.95], [8.623, 0.0, 2.95], [0.0, 2.987, 4.17], [0.0, 5.974, 4.17], [-2.587, 7.468, 4.17], [2.587, 1.494, 4.17], [2.587, 4.481, 4.17], [5.174, 0.0, 4.17], [5.174, 2.987, 4.17], [5.174, 5.974, 4.17], [2.587, 7.468, 4.17], [7.761, 1.494, 4.17], [-2.587, 4.481, 4.17], [0.0, 0.0, 4.17], [-0.862, 1.494, 5.389], [-0.862, 4.481, 5.389], [-3.449, 5.974, 5.389], [1.725, 0.0, 5.389], [1.725, 2.987, 5.389], [-0.862, 7.468, 5.389], [4.312, 1.494, 5.389], [4.312, 4.481, 5.389], [1.725, 5.974, 5.389], [6.898, 0.0, 5.389], [6.898, 2.987, 5.389], [4.312, 7.468, 5.389], [0.86, 1.498, 6.635], [0.862, 4.483, 6.631], [-1.72, 5.979, 6.647], [3.456, 0.003, 6.643], [3.454, 2.992, 6.647], [0.86, 7.472, 6.635], [6.036, 1.496, 6.631], [6.034, 4.485, 6.635], [3.456, 5.977, 6.643], [8.628, 0.004, 6.647], [-1.718, 2.99, 6.643], [-4.312, 7.47, 6.631], [0.019, -0.002, 7.892], [0.017, 2.996, 7.892], [-2.602, 4.474, 7.887], [-2.604, 7.475, 7.89], [2.571, 1.487, 7.886], [0.019, 5.972, 7.891], [5.19, 0.009, 7.892], [5.193, 2.985, 7.892], [2.57, 4.488, 7.89], [2.571, 7.461, 7.887], [7.744, 1.501, 7.889], [5.19, 5.983, 7.892], [-3.457, 8.96, 9.072], [1.711, 2.989, 9.099], [-0.853, 4.479, 9.135], [-0.855, 7.472, 9.143], [4.321, 1.492, 9.135], [1.716, 5.973, 9.072], [1.711, 8.963, 9.099], [6.89, 2.986, 9.072], [4.318, 4.485, 9.143], [4.321, 7.466, 9.135], [-0.855, 1.498, 9.143], [6.885, 5.976, 9.099], [6.084, 7.489, 10.217], [0.919, 1.474, 10.218], [8.564, 3.0, 10.217], [-1.766, 5.964, 10.213], [-1.784, 8.974, 10.217], [0.91, 4.502, 10.217], [0.919, 7.448, 10.218], [6.084, 1.515, 10.217], [3.407, 2.977, 10.213], [3.39, 5.987, 10.217], [3.407, 8.951, 10.213], [6.092, 4.461, 10.218], [-2.563, 7.463, 11.5], [2.606, 1.501, 11.521], [-0.003, 2.99, 11.41], [-0.014, 5.979, 11.441], [5.17, 0.003, 11.41], [2.611, 4.475, 11.5], [2.606, 7.475, 11.521], [7.785, 1.488, 11.5], [5.16, 2.992, 11.441], [5.17, 5.977, 11.41], [-0.014, 0.005, 11.441], [-2.568, 4.488, 11.521], [6.898, 2.987, 2.0], [6.898, 0.0, 2.0], [4.312, 7.468, 2.0], [4.312, 4.481, 2.0], [4.312, 1.494, 2.0], [1.725, 5.974, 2.0], [1.725, 2.987, 2.0], [1.725, 0.0, 2.0], [-0.862, 7.468, 2.0], [-0.862, 4.481, 2.0], [-0.862, 1.494, 2.0], [-3.449, 5.974, 2.0]], "held_atoms": [0, 1, 2, 3, 4, 5, 6, 7, 8, 9, 10, 11, 12, 13, 14, 15, 16, 17, 18, 19, 20, 21, 22, 23, 24, 25, 26, 27, 28, 29, 30, 31, 32, 33, 34, 35, 96, 97, 98, 99, 100, 101, 102, 103, 104, 105, 106, 107], "kicked_atoms": [72, 93], "direction_of_the_kick": [0, 0, 1], "moves_of_over_0.2_Å_by_the_end_of_the_trial_at_8.699_eV": {"Ti 72": [-0.62, -0.8, 4.53], "F 84": [0.28, 0.06, 0.09], "F 93": [0.65, 1.06, 5.07], "F 94": [-0.06, 0.26, 0.17], "F 95": [-0.08, 0.12, -0.15]}}, "run_times": ["r²SCAN relaxation in VASP (108 atoms): 3,373 s on 32 vCPUs (AMD EPYC).", "single point in VASP (r²SCAN), 7 runs (106 to 108 atoms): 724 to 7,282 s each on 32 vCPUs (AMD EPYC, Intel Xeon).", "single points of a free atom or molecule in VASP, in several spin states (r²SCAN), 4 runs (2 atoms): 186 to 817 s each on 16 vCPUs (AMD EPYC, Intel Xeon).", "a leg of a r²SCAN trajectory in VASP, 19 runs (108 atoms): 4,645 to 16,843 s each on 32 vCPUs (AMD EPYC, Intel Xeon).", "single points in VASP (r²SCAN, r²SCAN+rVV10, PBEsol, RPBE), 2 runs (106 to 108 atoms): 1,300 to 1,756 s each on 32 vCPUs (AMD EPYC, Intel Xeon).", "single points of a free atom or molecule in VASP, in several spin states (r²SCAN, r²SCAN+rVV10, PBEsol, RPBE) (2 atoms): 847 s on 16 vCPUs (Intel Xeon).", "r²SCAN single point in VASP, with Bader's charges by critic2 (108 atoms): 823 s on 32 vCPUs (AMD EPYC)."]}